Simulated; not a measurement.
{"formula": "TlV2S4", "space_group": "Imm2", "property": "electric field gradients and quadrupole couplings", "method": {"name": "r²SCAN", "program": "dft", "known_error": "In our tests on 74 crystals, none a known magnet or with a U, 83 quadrupole couplings lay typically 10% from the measured ones, but small ones can be far off, and in four salts with nearly degenerate d orbitals Fe's Mössbauer splittings were mostly 1.6 to 3 times too large."}, "notes": ["The gradients are for atoms at rest. Vzz is the tensor's principal value of largest size. A coupling is the size of eQVzz/h, for the isotope's tabulated quadrupole moment Q (Stone, IAEA, INDC(NDS)-0833, 2021). A site's number counts its element's sites in the structure's order.", "Spin–orbit coupling is left out, which can move the gradients at and beside Tl. In our tests it moved some heavy elements' by next to nothing, and Bi's in Bi₂Se₃ by over half.", "We haven't compared a gradient at Tl with measurement, so the known error doesn't cover it.", "The remaining notes are on the crystal's structure and ground state.", "The ground state's two gaps alone don't show whether spin–orbit coupling has inverted the bands.", "r²SCAN can choose the wrong magnetic order, or give one to a crystal that really has none."], "caution": "Some of these results are doubtful; see the notes after them.", "values": {"sites": {"Tl": {"Vzz_1e21_V_per_m2": -9.71, "asymmetry": 0.47}, "V": {"Vzz_1e21_V_per_m2": 5.05, "asymmetry": 0.96, "isotope": "51V", "quadrupole_coupling_size_MHz": 6.35, "highest_NQR_line_MHz": 1.23}, "S1": {"Vzz_1e21_V_per_m2": -3.59, "asymmetry": 0.06, "isotope": "33S", "quadrupole_coupling_size_MHz": 6.02, "highest_NQR_line_MHz": 3.01}, "S2": {"Vzz_1e21_V_per_m2": -2.8, "asymmetry": 0.13, "isotope": "33S", "quadrupole_coupling_size_MHz": 4.71, "highest_NQR_line_MHz": 2.36}}}, "structure": {"cell": {"a": 3.266, "b": 16.091, "c": 5.594}, "sites": [["Tl", "2a", 0, 0, 0], ["V", "4d", 0, 0.25, 0.0113], ["S", "4d", 0, 0.1595, 0.677], ["S", "4d", 0, 0.3401, 0.679]], "relaxed_in": "r²SCAN", "starting_structure": "a calculated one, made by putting other elements into a structure from the Materials Project or the Crystallography Open Database and relaxing it with the learned potential PET-OMat"}, "ground_state": {"method": "r²SCAN", "program": "dft", "energy_above_hull_meV_per_atom": 31, "magnetic_order": "antiferromagnetic"}, "notes_on_the_results": {"notes": ["By Löwdin's projections, V's d orbitals hold 3.81 electrons, and dxy + dx²−y² − (dxz + dyz)/2 − dz² is +0.23, with z along the axis of Vzz. These counts move charge from anions to cations, so they compare only between sites with like neighbours, and to about 0.03 electron. A positive imbalance makes Vzz more positive, but uneven p orbitals, which aren't counted, often outweigh it.", "The gradients are those of the magnetic state, whose order, uneven filling of the orbitals or slight distortion can give a site a gradient or an asymmetry that the structure's symmetry forbids. Where it makes a site's atoms differ, the largest is given. Vzz runs from −4.53 to +5.05 at V, from −3.59 to −2.92 at S1 and from −2.80 to −1.70 at S2. An NQR line leaves out the hyperfine field of that order, which would split it.", "Where the asymmetry is near 1, Vzz's sign and axis say little.", "The remaining notes are on the crystal's structure and ground state.", "In its magnetic order, a distortion strains the crystal by up to 0.2% and shifts atoms by up to 0.02 Å, which is averaged out in the structure that is given.", "Calculated moments can open a gap as narrow as this crystal's in one that is really a metal, as r²SCAN's do in TaSe₂, though a real gap may also be wider."]}, "run_times": {"this_property": ["r²SCAN single point with electric field gradients (14 atoms, 480 k-points, spin-polarised): 69 s on 16 vCPUs (Intel Xeon).", "r²SCAN single point (14 atoms, 480 k-points, spin-polarised): 74 s on 16 vCPUs (Intel Xeon).", "Together these used 38 vCPU-minutes."]}}